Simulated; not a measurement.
{"formula": "K2ZnSn", "space_group": "Cmcm", "property": "refractive index and optical absorption", "method": {"name": "r²SCAN by independent particles, moved to HSE06's gap, without excitons, local fields, phonons or spin–orbit coupling", "program": "dft", "known_error": "In our tests on 54 crystals with direct gaps over 1.2 eV, it missed the refractive index measured below the gap by 3% on average, while Abbe numbers were about a quarter too high, and absorption near the edge was often only half the measured."}, "notes": ["Coordinates of k are in the reciprocal axes of the conventional cell."], "caution": "The crystal's structure or ground state is in some doubt; see the notes after the results.", "values": {"refractive_index_at_long_wavelengths": 3.14, "electronic_permittivity": 9.89, "refractive_index_at_589_nm": 4.53, "refractive_index_at_589_nm_by_polarisation": {"along a": 3.57, "along b": 5.14, "along c": 4.76}, "birefringence_at_long_wavelengths": 0.702, "birefringence_at_589_nm": 1.573, "abbe_number": null, "onset_of_direct_absorption_at_1_per_μm_eV": 0.97, "onset_above_band_gap_eV": 0.37, "onset_of_direct_absorption_at_10_per_μm_eV": 1.75, "direct_absorption_at_589_nm_per_μm": 41, "efficiency_of_an_ideal_solar_cell_0.5_μm_thick_by_direct_absorption_percent": 14.1}, "structure": {"cell": {"a": 10.882, "b": 8.205, "c": 6.358}, "sites": [["K", "8g", 0.1693, 0.3514, 0.25], ["Zn", "4a", 0, 0, 0], ["Sn", "4c", 0, 0.7513, 0.25]], "relaxed_in": "r²SCAN", "starting_structure": "a calculated one, made by putting other elements into a structure from the Materials Project or the Crystallography Open Database and relaxing it with the learned potential PET-OMat"}, "ground_state": {"method": "r²SCAN", "program": "dft", "energy_above_hull_meV_per_atom": 0, "magnetic_order": "none"}, "notes_on_the_results": {"notes": ["Every transition is moved up by 0.20 eV, which makes the least direct gap 0.96 eV, as in HSE06. The band gap in HSE06 is 0.59 eV, and without phonons nothing is absorbed between the two.", "The transition across r²SCAN's least direct gap, at a point near k = (1, 0.2, 0), is weak: its Kane energy 2|p|²/m is 0.23 eV, as a mean over polarisations (0.68 along a, 0.00 along b and 0.00 along c). The first transition at that point whose mean Kane energy is 1 eV or more lies 1.41 eV higher.", "Some polarisation reaches 1 per μm at 0.96 eV, and at 1.37 eV all of them do, a spread of 0.41 eV. By axis, it is first reached at 0.96 eV along a, 1.14 eV along b and 1.37 eV along c.", "Up to 8 eV, the mean ε₂, smoothed by 0.1 eV, has peaks of 19 at 2.5 eV and 5.9 at 5.1 eV.", "Light of 589 nm lies above the direct gap, so the index there is the real part of a complex one, which we haven't tested and which can change fast with the wavelength. The mean index doesn't rise from 656 nm to 486, where it is 4.51 and 3.27, so it has no Abbe number.", "Sunlight (AM1.5G) offers 62.6 mA/cm² above the band gap of 0.59 eV, of which a film 500 nm thick on a mirror, with no reflection at its front, absorbs 48.3 by direct transitions. With only the radiative loss of a perfect absorber with that gap, a film's efficiency would be 14.1%.", "The onsets share the error of HSE06's gap. In our tests on 27 semiconductors to which it gave under 1 eV, HSE06 missed the measured gap by 0.2 eV on average.", "The remaining notes are on the crystal's structure and ground state.", "In r²SCAN, a gap as narrow as this crystal's is often half the real one, or less."]}, "run_times": {"this_property": ["HSE06 single point with band energies (8 atoms, 75 k-points, bands at 6 k-points): 33 s on 16 vCPUs (Intel Xeon).", "r²SCAN single point with independent-particle optics (8 atoms, 144 k-points, 72-point k-mesh for the optics, 93 bands, k·p interpolation between the k-points): 83 s on 4 vCPUs (Intel Xeon).", "r²SCAN single point with independent-particle optics (8 atoms, 144 k-points, 1 k-point for the optics, 14 empty bands): 27 s on 4 vCPUs (Intel Xeon).", "Together these used 16 vCPU-minutes."]}}